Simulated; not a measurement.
{"formula": "Ba2Ga2SiO7", "space_group": "P2_1", "property": "spin–orbit splittings at the band edges", "method": {"name": "r²SCAN with spin–orbit coupling", "program": "dft", "known_error": "In our tests on 11 semiconductors with no atom heavier than tellurium, r²SCAN's split-off energies were typically 5% under the measured ones (in Carrier and Wei, arXiv:cond-mat/0403409), while its gaps are usually too narrow, and its spin splittings have had only one test against measurement (Sakano et al., arXiv:1205.3005)."}, "notes": ["The bands, and so the gap, were made self-consistent with spin–orbit coupling, with no atom moved.", "Coordinates of k are in the reciprocal axes of the conventional cell.", "The remaining notes are on the crystal's structure and ground state.", "The gap in r²SCAN is typically 20 to 30% too narrow, by our tests."], "structure": {"cell": {"a": 5.602, "b": 8.142, "c": 8.146, "beta": 89.99}, "sites": [["Ba", "2a", 0.0022, 0, 0.0919], ["Ba", "2a", 0.0144, 0.6757, 0.4176], ["Ga", "2a", 0.4751, 0.4773, 0.6082], ["Ga", "2a", 0.4994, 0.3354, 0.2456], ["Si", "2a", 0.4616, 0.1953, 0.8902], ["O", "2a", 0.2064, 0.9796, 0.3869], ["O", "2a", 0.2531, 0.6953, 0.1038], ["O", "2a", 0.3129, 0.6654, 0.6808], ["O", "2a", 0.318, 0.4144, 0.4157], ["O", "2a", 0.3307, 0.2518, 0.0647], ["O", "2a", 0.3386, 0.0158, 0.8441], ["O", "2a", 0.3494, 0.3217, 0.7543]], "relaxed_in": "r²SCAN", "starting_structure": "a guess, made by putting other elements into another crystal's structure, and relaxing or resizing it with learned potentials"}, "values": {"r²SCAN_gap_without_the_coupling_eV": 3.99, "r²SCAN_gap_with_the_coupling_eV": 3.98, "valence_top_at": "near k = (0.33, 0, −0.33)", "conduction_bottom_at": "Γ", "valence_spin_splitting_meV": 7, "conduction_spin_splitting_meV": 0, "conduction_spin_splitting_coefficient_α_eV_Å": "under 0.05"}, "ground_state": {"method": "r²SCAN", "program": "dft", "energy_above_hull_meV_per_atom": 0, "magnetic_order": "none"}, "notes_on_the_results": {"notes": ["Without the coupling, neither edge is a threefold level that lies clear of the other bands, so no split-off energy is given.", "Spins at the valence edge: the band's two branches lie 7.4 meV apart. The edge is a valley away from the k-points at which time reversal makes them meet, so it has no linear coefficient.", "Spins at the conduction edge: the band's two branches lie within 1 meV of each other. Near Γ they have no splitting that is linear in k, or one with a coefficient under 0.05 eV Å."]}, "run_times": {"this_property": ["r²SCAN+SOC single point with band energies (24 atoms, 24 k-points, with a search for the band edges over many further k-points): 2.0 min on 16 vCPUs (AMD EPYC)."]}}